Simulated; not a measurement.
{"formula": "MgGa2SnAs4", "space_group": "I-42m", "property": "Raman spectrum", "method": {"name": "harmonic modes at Γ, from force constants by displacements in r²SCAN+rVV10, and Born charges and Raman tensors by perturbation theory in r²SCAN, with Placzek's formula for a powder's areas at 532 nm and 300 K, off resonance", "program": "The DFT code, with our own scripts for the modes, their symmetries and their areas", "known_error": "In our tests on 40 insulators, half of 110 measured Raman lines were met within 1.4%, and nine in ten within 7%; the line of largest area was the one that is measured strongest in 8 of 10 crystals (whose spectra we took from memory), and no efficiency was set against a measured one."}, "notes": ["Strongest means of largest area. Widths aren't calculated, and a narrow line may stand taller.", "Only a few kinds of bond are examined in naming a mode's motion, so it may also stretch others.", "The values leave out spin–orbit coupling.", "The remaining notes are on the crystal's structure and ground state.", "With spin–orbit coupling a gap in r²SCAN+rVV10 is usually too narrow, so it needn't be nearer the real one than the gap without."], "caution": "Some of these results are doubtful; see the notes after them.", "values": {"lines_allowed_by_symmetry": 14, "strongest_line_cm-1": 241, "strongest_line_percent_of_area": 27, "strongest_line_efficiency_1e-9_per_cm_per_sr": 2900, "total_efficiency_1e-9_per_cm_per_sr": 11000, "lines": [{"frequency_cm-1": 70, "symmetry": "E", "area_percent_of_strongest": 22, "kinetic_energy_and_motion": "As 45%, Ga 28%, Sn 23%"}, {"frequency_cm-1": 90, "symmetry": "B1", "area_percent_of_strongest": 2, "kinetic_energy_and_motion": "Ga 67%, As 33%"}, {"frequency_cm-1": 99, "symmetry": "B2", "area_percent_of_strongest": 3, "kinetic_energy_and_motion": "As 49%, Sn 35%, Mg 16%"}, {"frequency_cm-1": 103, "symmetry": "E", "area_percent_of_strongest": 46, "kinetic_energy_and_motion": "As 53%, Ga 25%"}, {"frequency_cm-1": 187, "symmetry": "A1", "area_percent_of_strongest": 14, "kinetic_energy_and_motion": "As 100%"}, {"frequency_cm-1": 201, "symmetry": "E", "area_percent_of_strongest": 3, "kinetic_energy_and_motion": "Ga 59%, Sn 21%; stretches Ga–As"}, {"frequency_cm-1": 206, "symmetry": "A1", "area_percent_of_strongest": 27, "kinetic_energy_and_motion": "As 100%"}, {"frequency_cm-1": 220, "symmetry": "B2", "area_percent_of_strongest": 12, "kinetic_energy_and_motion": "Sn 38%, Ga 30%, As 28%"}, {"frequency_cm-1": 232, "symmetry": "E", "area_percent_of_strongest": 25, "kinetic_energy_and_motion": "As 62%, Sn 22%, Ga 16%"}, {"frequency_cm-1": 240, "symmetry": "B1", "area_percent_of_strongest": 7, "kinetic_energy_and_motion": "As 67%, Ga 33%; stretches Ga–As"}, {"frequency_cm-1": 241, "symmetry": "E", "area_percent_of_strongest": 100, "kinetic_energy_and_motion": "As 50%, Ga 47%; stretches Ga–As"}, {"frequency_cm-1": 247, "symmetry": "B2", "area_percent_of_strongest": 57, "kinetic_energy_and_motion": "As 48%, Ga 45%; stretches Ga–As"}, {"frequency_cm-1": 304, "symmetry": "E", "area_percent_of_strongest": 52, "kinetic_energy_and_motion": "Mg 74%, As 25%; stretches Mg–As"}, {"frequency_cm-1": 330, "symmetry": "B2", "area_percent_of_strongest": 6, "kinetic_energy_and_motion": "Mg 76%, As 24%; stretches Mg–As"}], "optical_modes_by_where_symmetry_allows_them": {"Raman": "2A1 + 2B1", "Raman and infrared": "4B2 + 6E", "neither Raman nor infrared": "A2"}, "mean_electronic_permittivity": 11.02}, "structure": {"cell": {"a": 5.819, "c": 11.735}, "sites": [["Mg", "2a", 0, 0, 0], ["Ga", "4d", 0, 0.5, 0.25], ["Sn", "2b", 0, 0, 0.5], ["As", "8i", 0.2471, 0.2471, 0.1333]], "relaxed_in": "r²SCAN+rVV10", "starting_structure": "a calculated one from the Alexandria database"}, "ground_state": {"method": "r²SCAN+rVV10", "program": "dft", "energy_above_hull_meV_per_atom": 24, "magnetic_order": "none"}, "notes_on_the_results": {"notes": ["With a least direct gap of only 0.82 eV in r²SCAN+rVV10, the Raman strengths are rough, and in our test a gap of 1.2 eV gave ZnO the wrong strongest line. They grow fast as a gap narrows, so any error in the gap shows in them, and a laser of 2.33 eV that is near the real gap, or above it, gives other strengths, by resonance.", "Polar modes are given at their transverse frequencies, with only the Raman area that is scattered within about 15 cm⁻¹ of those. Their longitudinal and oblique waves scatter at other frequencies, up to 339 cm⁻¹, and are left out of the lines, the total and the shares.", "A separate calculation of its harmonic spectrum, by frozen waves, found no imaginary mode at its own wavevectors.", "The remaining notes are on the crystal's structure and ground state.", "At its size, the gap in r²SCAN+rVV10 is typically 20 to 40% too narrow, by our tests, and can be under half the real one."]}, "run_times": {"this_property": ["r²SCAN+rVV10 finite-difference Γ-point phonons with their ground state (8 atoms, 147 k-points): 42 s on 16 vCPUs (AMD EPYC).", "r²SCAN DFPT permittivity and Born charges with their ground state (8 atoms, 147 k-points, further k-points of its own for the field's response): 46 s on 16 vCPUs (AMD EPYC).", "r²SCAN DFPT Raman tensors and χ⁽²⁾ with their ground state (8 atoms, 4×4×4 k-mesh, 9×9×9 k-mesh for the density and further k-points of its own for the field's response): 12 min on 16 vCPUs (AMD EPYC).", "Together these used 3.6 vCPU-hours."]}}